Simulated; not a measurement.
{"formula": "AuIn2S3Cl", "space_group": "R-3m", "property": "refractive index and optical absorption", "method": {"name": "r²SCAN by independent particles, moved to HSE06's gap, without excitons, local fields, phonons or spin–orbit coupling", "program": "dft", "known_error": "In our tests on 54 crystals with direct gaps over 1.2 eV, it missed the refractive index measured below the gap by 3% on average, while Abbe numbers were about a quarter too high, and absorption near the edge was often only half the measured."}, "notes": ["If p, d or f levels of Au form a band edge, spin–orbit coupling mixes them, which can brighten a weak or forbidden transition, though not one that parity forbids, and can shrink the spread between polarisations.", "The onsets share the error of HSE06's gap. In our tests on 150 semiconductors to which it gave 1 to 4 eV, HSE06 missed the measured gap by 0.3 eV on average, and was up to about 1 eV too narrow in ionic ones."], "caution": "Some of these results are doubtful; see the notes after them.", "structure": {"cell": {"a": 7.727, "c": 18.893}, "sites": [["Au", "6c", 0, 0, 0.4199], ["In", "3a", 0, 0, 0], ["In", "9d", 0.5, 0, 0.5], ["S", "18h", 0.1523, 0.8477, 0.09], ["Cl", "6c", 0, 0, 0.2508]], "relaxed_in": "r²SCAN", "starting_structure": "a calculated one, made by putting other elements into a structure from the Materials Project or the Crystallography Open Database and relaxing it with the learned potential PET-OMat"}, "values": {"refractive_index_at_long_wavelengths": 2.69, "electronic_permittivity": 7.21, "refractive_index_at_589_nm": 2.82, "refractive_index_at_589_nm_by_polarisation": {"across c": 2.92, "along c": 2.63}, "birefringence_at_long_wavelengths": 0.372, "birefringence_at_589_nm": 0.289, "abbe_number": null, "onset_of_direct_absorption_at_1_per_μm_eV": 1.16, "onset_above_band_gap_eV": 0.13, "onset_of_direct_absorption_at_10_per_μm_eV": 2.85, "direct_absorption_at_589_nm_per_μm": 5.5, "efficiency_of_an_ideal_solar_cell_0.5_μm_thick_by_direct_absorption_percent": 28.3}, "ground_state": {"method": "r²SCAN", "program": "dft", "energy_above_hull_meV_per_atom": 48, "magnetic_order": "none"}, "notes_on_the_results": {"notes": ["Every transition is moved up by 0.47 eV, which makes the least direct gap 1.04 eV, as in HSE06. That is also its band gap.", "The transition across r²SCAN's least direct gap, at Γ, is forbidden or nearly so: its Kane energy 2|p|²/m is under 0.01 eV. The first transition at that point whose mean Kane energy is 1 eV or more lies 0.11 eV higher.", "Some polarisation reaches 1 per μm at 1.15 eV, and at 2.24 eV all of them do, a spread of 1.09 eV. By axis, it is first reached at 1.15 eV across c and 2.24 eV along c.", "Up to 8 eV, the mean ε₂, smoothed by 0.1 eV, has peaks of 5.6 at 3.4 eV, 6.7 at 4.8 eV and 7.7 at 7.4 eV.", "Light of 589 nm lies above the direct gap, so the index there is the real part of a complex one, which we haven't tested and which can change fast with the wavelength. The mean index rises by 0.1083 from 656 to 486 nm, for an Abbe number of 16.8, which doesn't count, since the crystal absorbs at or near those wavelengths.", "Sunlight (AM1.5G) offers 46.2 mA/cm² above the band gap of 1.04 eV, of which a film 500 nm thick on a mirror, with no reflection at its front, absorbs 41.3. With only the radiative loss of a perfect absorber with that gap, a film's efficiency would be 28.3%.", "Spin–orbit coupling, which is left out, narrows the least direct gap by 0.07 eV, and may move the onsets by as much.", "The remaining notes are on the crystal's structure and ground state.", "In our tests on compounds of Rh, Ir, Pd, Pt or Au with oxygen or a halogen, so narrow a gap in r²SCAN was typically 45 to 65% narrower than HSE06's, which may itself be too wide."]}, "run_times": {"this_property": ["HSE06 single point with band energies, 2 runs (14 atoms, 4×4×4 k-mesh, bands at 1 k-point): 32 to 41 s each on 16 vCPUs (Intel Xeon).", "r²SCAN single point with independent-particle optics (14 atoms, 5×5×5 k-mesh, 131 bands, k·p interpolation between the k-points): 51 s on 4 vCPUs (Intel Xeon).", "r²SCAN single point with independent-particle optics (14 atoms, 5×5×5 k-mesh, 1 k-point for the optics, 21 empty bands): 23 s on 4 vCPUs (Intel Xeon).", "Together these used 24 vCPU-minutes."]}}